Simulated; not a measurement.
{"formula": "TmAs", "space_group": "Fm-3m", "property": "relaxed structure and ground state", "method": {"name": "vdW-DF-cx", "program": "VASP 6.6.1", "in_general": "The crystal is relaxed with density functional theory in VASP, a plane-wave PAW code, using vdW-DF-cx, a nonlocal van der Waals functional, with spin. DFT starts from a learned potential's guess (PET-MAD or PET-OMat) where that lies near the starting structure, and from the starting structure too where the guess goes far. A few collinear magnetic orders are tried wherever a moment survives, and the relaxation keeps the starting symmetry unless such an order lowers it. All this is at 0 K, for perfectly ordered crystals, without zero-point energy, spin–orbit coupling or a Hubbard U. VASP gives the energies, forces and stresses, and our own optimiser moves the atoms and the cell, with the stress corrected for the finite cutoff.", "caveats": ["Holding 4f in the core can leave false steps in formation energy against La and Lu, which keep it in the valence. We haven't measured them in vdW-DF-cx. A frozen 4f shell overstates the lanthanides' contraction. In our r²SCAN tests against measured cells, insulators' volumes were typically 2% too large with Pr or Nd and 1 to 2% too small with Dy to Tm, against 0.5% too large with Y, La or Lu.", "Our PAW files hold the 4f electrons of Tm in the core, as those of a trivalent ion, so its 4f moments and levels are left out unless a method treats that shell by name."]}, "notes": ["Tm is calculated as trivalent, with its 4f electrons held in the core, so their moment and levels are left out.", "Holding 4f in the core can leave false steps in formation energy against La and Lu, which keep it in the valence. We haven't measured them in vdW-DF-cx. A frozen 4f shell overstates the lanthanides' contraction. In our r²SCAN tests against measured cells, insulators' volumes were typically 2% too large with Pr or Nd and 1 to 2% too small with Dy to Tm, against 0.5% too large with Y, La or Lu."], "structure": {"cell": {"a": 5.671}, "sites": [["Tm", "4a", 0, 0, 0], ["As", "4b", 0.5, 0.5, 0.5]], "relaxed_in": "vdW-DF-cx", "starting_structure": "a measured one from the Crystallography Open Database", "before_relaxation": {"space_group": "Fm-3m", "cell": {"a": 5.711}, "sites": [["Tm", "4a", 0, 0, 0], ["As", "4b", 0.5, 0.5, 0.5]]}}, "values": {"volume_Å3_per_atom": 22.8, "density_g_per_cm3": 8.88, "formation_energy_eV_per_atom": -1.572, "band_gap_eV": 0.0, "magnetic_order_without_4f_moments": "none"}, "measured": ["Measured at an unlisted temperature: a = 5.711 Å (Wyckoff, Crystal Structures, volume 1, 1963; COD 9008750). The relaxed volume is 2.1% smaller."], "notes_on_the_results": {"notes": ["Relaxed TmAs: space group Fm-3m, 2 atoms in the primitive cell, 22.80 Å³ per atom, 8.88 g/cm³", "Neighbours: Tm has 6 As at 2.84 Å [TmAs₆ octahedron]. As has 6 Tm at 2.84 Å.", "Formation energy: −1.572 eV per atom, from hcp Tm (space group P6_3/mmc) and grey As (space group R-3m).", "Magnetism: no moments. No lower state came from starting with parallel spins. Tm's 4f moment is left out, since its 4f electrons are held in the core.", "Band gap (vdW-DF-cx): none, so it is a metal. Its electrons could fill whole bands, but these overlap the next by at least 1.12 eV. The density of states at the Fermi level, averaged over about 0.1 eV, is 0.11 per eV per atom."]}, "run_times": {"this_calculation": ["VASP, vdW-DF-cx single point, 3 runs (2 atoms, light settings): from 9 s (5×5×5 k-mesh, spin-polarised) to 19 s (1,024 k-points, spin-polarised) on 16 vCPUs (Intel Xeon), summing to 38 s.", "The learned potential PET-OMat, finite-difference Hessian to precondition DFT's relaxation, 2 runs (2 atoms): 9 s each on 4 vCPUs (AMD EPYC).", "VASP, vdW-DF-cx relaxation, 2 runs (2 atoms, 3 steps): 29 s (1,024 k-points) and 44 s (13×13×13 k-mesh) on 16 vCPUs (Intel Xeon).", "VASP, vdW-DF-cx single point with band energies (2 atoms, 1,024 k-points, bands at 96 k-points): 23 s on 16 vCPUs (AMD EPYC).", "Together these used 37 vCPU-minutes."]}}